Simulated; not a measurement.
{"formula": "Cs3Ho2Br9", "space_group": "R-3c", "property": "lattice thermal conductivity", "of": {"temperature_K": 600}, "method": {"name": "the phonons' Boltzmann equation with three-phonon, four-phonon and isotope scattering, and wave-like tunnelling between branches, on forces from r²SCAN+rVV10", "program": "Our DFT code, phono3py 4.13 and FourPhonon 1.3, with our own scripts for the force constants", "known_error": "In our tests near 300 K, some in PBEsol, crystals that were too anharmonic for this method or had imaginary modes came out at 0.3 to 4 times the measured value."}, "notes": ["An element's sites are numbered in the order in which the structure lists them.", "Wavevectors q are in the reciprocal axes of the conventional cell.", "Our tests of these vibrations against measurement had no crystal with a partly filled 4f shell in the core.", "The remaining notes are on the crystal's structure and ground state.", "Ho is calculated as trivalent, with its 4f electrons held in the core, so their moment and levels are left out. Its PAW file is pslibrary's, regenerated with an added f projector that was set by agreement with VASP.", "The gap in r²SCAN+rVV10 is usually too narrow, but the 4f levels that are left out, above all Pr's and Tb's, can really lie inside a wide gap, and make the real one narrower still."], "caution": "Some of these results are doubtful; see the notes after them.", "structure": {"cell": {"a": 13.473, "c": 19.093}, "sites": [["Cs", "18e", 0.3381, 0, 0.25], ["Ho", "12c", 0, 0, 0.1496], ["Br", "18e", 0.8411, 0, 0.25], ["Br", "36f", 0.0061, 0.1794, 0.4154]], "relaxed_in": "r²SCAN+rVV10", "starting_structure": "a measured one from the Crystallography Open Database"}, "values": {"conductivity_W_per_m_K": null}, "ground_state": {"method": "r²SCAN+rVV10", "program": "our DFT code", "energy_above_hull_meV_per_atom": 0, "magnetic_order_without_4f_moments": "none"}, "notes_on_the_results": {"notes": ["The conductivity isn't settled, since in displacements as large as thermal motion's at 600 K the cubic forces are 34.2% of the harmonic ones, and we trust force constants of the lattice at rest only up to 30%. The fitted force constants give no imaginary phonon.", "Its phonons' widths are on average 15.6% of their frequencies, counting none as over 100%, where we trust this perturbation theory only up to 8%. Without four-phonon scattering, whose calculated rates are unsure once they are so high, the mean width would be 6.9%. The solution itself came to 0.20 W/(m K), as a mean over directions. That and the figures below may be far off, and count as no values. In our tests, crystals that were too anharmonic mostly came out at 0.4 to 0.9 times their measured conductivities, but CuI at 4 times. The force constants were fitted to the forces in 50 randomly displaced supercells, with Born charges found by perturbation theory in our DFT code with r²SCAN.", "By direction, the solution came to 0.19 W/(m K) in the plane of a and b, and 0.21 along c.", "The heat capacity is 1.15 MJ/(m³ K). In displacements as large as classical thermal motion's, the cubic forces are 34% of the harmonic ones. The strongest bonds set that figure, which says little of a loosely held atom. Over all the modes, most of which carry little heat, the phonons' widths are on average 15.6% of their frequencies, and would be 6.9% without four-phonon scattering. Four-phonon collisions make 29% of the scattering of those that carry the heat.", "Half of the heat is carried by phonons below 20 cm⁻¹, and nine tenths below 89, in a spectrum that reaches 211 and whose widest gap runs from 96 to 117. Half is carried by free paths of over 2.9 nm, in modes that hold 0.91% of the heat capacity. Half is carried by phonons that are faster than 1.2 km/s, and half by those that live longer than 1.8 ps. These medians follow whichever modes still carry the heat, so more scattering can raise them.", "By frequency, in steps of 20 cm⁻¹ from zero, the shares of the heat are 49, 33, 4, 4, 1, 0, 0, 3, 0 and 4%, with 3% above 200. By branch, counted from the lowest at each wavevector, the first 6 carry 17, 23, 26, 5, 4 and 1%, and the other 78 together 24%.", "These are the 8 modes with the largest shares of the heat on this mesh of 225 wavevectors, each with its number of equivalent wavevectors, its frequency, speed and lifetime, and their joint share: branch 3 at q = (1/5, 0, 0), ×6, 14 cm⁻¹, 2.5 km/s, 6.6 ps, 9.2%; branch 2 at q = (1/5, 0, 0), ×6, 8 cm⁻¹, 1.4 km/s, 9.6 ps, 4.6%; branch 3 at q = (1/5, 0, 1/3), ×6, 18 cm⁻¹, 2.1 km/s, 2.9 ps, 2.7%; branch 3 at q = (0, 1/5, 1/3), ×6, 18 cm⁻¹, 2.1 km/s, 2.8 ps, 2.6%; branch 1 at q = (1/5, 0, 0), ×6, 6 cm⁻¹, 1.0 km/s, 9.6 ps, 2.4%; branch 3 at q = (1/5, 1/5, 1/3), ×12, 26 cm⁻¹, 2.0 km/s, 1.6 ps, 2.2%; branch 3 at q = (0, 0, 1/3), ×2, 14 cm⁻¹, 2.3 km/s, 4.5 ps, 2.1%; branch 2 at q = (0, 1/5, 1/3), ×6, 12 cm⁻¹, 1.4 km/s, 4.9 ps, 2.0%. The modes nearest Γ also stand for the longer waves that the mesh misses, so their shares, and those of the lowest frequencies, depend on the mesh. The four-phonon rates are sampled at random, so the lifetime and share of a mode that is scattered mostly that way can be far off.", "It would be 24% higher without four-phonon scattering, the same with one isotope of each element, and the same by relaxation times. Tunnelling between modes gives 58% of it, or 0.11 W/(m K), which is left out of the shares of the heat above. Our own correction for the longest sound waves, which phono3py's mesh samples poorly, gives 6% of the conductivity. In grains of 100 nm, whose walls scatter every phonon, it is 0.19 W/(m K), or 95% as much. That includes 0.11 W/(m K) of tunnelling, which was calculated again with the walls' scattering added to the modes' widths. Of the heat in those grains, tunnelling aside, half is carried below 21 cm⁻¹ and nine tenths below 93, and the lowest three branches carry 64%. With tunnelling, the conductivity within such a grain is 0.18 W/(m K) along a, 0.18 along b and 0.21 along c. Tunnelling isn't calculated again for the mean values without four-phonon scattering and with one isotope of each element, but is held at 0.11 W/(m K).", "By the fitted force constants, the lowest optical mode at Γ is 24 cm⁻¹, moving the atoms mostly perpendicular to c, with 96% of its kinetic energy on Br (62% on Br2 and 34% on Br1); and the lowest mode of the waves that double the cell, at q = (0, 1/2, 1), is 20 cm⁻¹, moving the atoms mostly along c, with 61% of its kinetic energy on Br (39% on Br2 and 22% on Br1) and 32% on Ho. Under 40 cm⁻¹ the fit can be off by tens of cm⁻¹, and can hide a weak instability. A mode can be low because its atoms are heavy, so these shares needn't show which atom is held most loosely.", "At 600 K its phonons are strongly damped. Heat then also shifts their frequencies, which is left out, and can change the value by a third or more. The 4f levels of Ho, which scatter phonons and hold heat in a real crystal, are left out.", "A separate calculation of its harmonic spectrum, by frozen waves, found no imaginary mode at its own wavevectors."]}, "run_times": {"this_property": ["Drawing of randomly displaced supercells: 3 s on 4 vCPUs (AMD EPYC).", "Our DFT code, r²SCAN+rVV10 single point, 54 runs: from 10 s (84 atoms, 1 k-point) to 65 s (140 atoms, 4 k-points) on 16 vCPUs (AMD EPYC), summing to 23 min.", "Our DFT code, r²SCAN DFPT permittivity and Born charges with their ground state (28 atoms, 3×3×3 k-mesh): 4.1 min on 16 vCPUs (AMD EPYC).", "phono3py and FourPhonon, phonon Boltzmann transport with three-phonon scattering and randomly sampled four-phonon processes, after a fit of force constants to given forces (28 atoms, 225 three-phonon q-points): 4.5 min on 16 vCPUs (AMD EPYC).", "Together these used 8.5 vCPU-hours."]}}